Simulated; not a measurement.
{"property": "core-level binding energies and their shifts (XPS)", "surface": "amorphous InGaZnO₄ with 6.9 OH per nm²", "species": "HF (hydrogen fluoride), adsorbed whole. No atom of it is within bonding distance of the surface. It donates 1 hydrogen bond and accepts 2 hydrogen bonds. Within the slab 1 Zn–O bond opened.", "structure_from": "r²SCAN+rVV10 in our DFT code relaxed it, after a search with a learned potential. It's the lowest structure found in which the adsorbate stays whole, but the search also met a lower product of a reaction. In that functional it lies at -0.97 eV from the clean slab and the free adsorbate.", "series": ["Core levels after adsorption of the hydrides of C, N, O and F on amorphous InGaZnO₄ with 6.9 OH per nm², changing the element", "Core levels after adsorption of the hydrogen halides on amorphous InGaZnO₄ with 6.9 OH per nm², changing the halogen", "Core levels after adsorption of fluorinating gases on amorphous InGaZnO₄ with 6.9 OH per nm², changing the gas", "Core levels after adsorption of HF on hydroxylated amorphous oxides, changing the oxide"], "slab": "The slab was cut from a glass that the learned potential PET-MAD-S 1.6 quenched from the melt, and that r²SCAN+rVV10 relaxed to zero stress. Its lower part is held, and carries three split water molecules. That potential placed the water, and annealed the slab, and r²SCAN+rVV10 then chose among several forms. Here its cell has 55 O, 12 Zn, 12 In, 12 Ga, 15 H and F in all, on 1.16 nm², which makes 0.86 of the added species per nm². This is one patch of 1.2 nm² of one glass, whose sites differ from each other and from other patches'. The clean face is metastable, as a rearranged form of a slab of 105 atoms lies about 0.4 eV lower in r²SCAN+rVV10.", "definition": "A binding energy is the energy that takes one electron out of that atom's core shell, with the other electrons relaxed and the nuclei held, as in the main line of an X-ray photoelectron spectrum (XPS). It counts from the clean face's vacuum level, with the substrate's own lines held where they are on the clean face, as spectra are aligned in practice. A measured spectrum counts from the sample's Fermi level, and so lies several eV lower, so it's the distances between the lines here, the substrate's included, that compare with one. A shift is this line less the other, so that a positive one is a higher binding energy. Its initial-state part is the change in the depth of the shell's Kohn–Sham level without a hole, and its final-state part is the rest, which is negative where the hole is better screened. Satellites, multiplets and vibrations are left out.", "method": "Plane-wave PAW DFT in VASP 6.6.1, in r²SCAN, HSE06 and PBEsol, all on that one structure, with a cutoff of 450 eV, real-space projectors, Gaussian smearing of 0.05 eV, the Γ point, and the Coulomb kernel cut off across the vacuum. The PAW files are O, Zn, In_d, Ga_d, H and F. Each energy is the difference of two self-consistent total energies, with and without the hole (ΔSCF). The hole is spherical and has no spin, and the rest of the core is frozen. The runs have no spin. The electron leaves the slab. Our own classical correction turns the thin slab, with a hole in every cell, into a thick solid with one hole. It treats the hole as a charge in a layered dielectric (after Komsa and Pasquarello, Phys. Rev. Lett. 110, 095505, 2013), whose permittivity is the slab's own answer to a field in r²SCAN. With a hole the bands' fillings are held, with few or no empty bands, so VASP's warnings of too few bands and of their order are expected. The energy is minimised until a step gains under 3 meV, or for at most 16 steps (twice, if those still gain over 30), in PBEsol from the ground state's orbitals, and then in each other functional from the last one's. That aims at the state which grows out of the ground state, though where the hole pulls an empty level down, electrons can drift into it. Charges are Bader's, from critic2, and count the hole's own. They're only a rough guide to a shift, since a hole makes its atom's basin swell, and the border between two atoms of one element moves easily. So a species' gain of Bader electrons overstates what the hole draws from the slab, most of all where its atom is bonded to the surface. A bond here is a distance within about 0.4 Å of the sum of two covalent radii.", "scale": "The calculation gives only differences, so each functional is made to match one measured line of each element, which no shift depends on: F 1s at 694.31 eV in HF gas (as given by Beach, 1985); Zn 2p3/2 at 1021.8 eV from the Fermi level in zinc (as given by the X-Ray Data Booklet), with HSE06 made to match r²SCAN on ZnMe2 gas instead; O 1s at 539.9 eV in H2O gas (as given by Ozaki et al., 2016); Ga 2p3/2 at 1116.4 eV from the Fermi level in gallium (as given by the X-Ray Data Booklet), with HSE06 made to match r²SCAN on GaMe3 gas instead; In 3d5/2 at 443.9 eV from the Fermi level in indium (as given by the X-Ray Data Booklet), with HSE06 made to match r²SCAN on InMe3 gas instead. ", "known_errors": "Our lab check was on OH, water and small molecules on oxides, half of them on TiO₂. r²SCAN missed 14 measured shifts between two lines of one element in one sample by 0.30 eV on average, or 11% of their mean size (HSE06 by 0.31 eV and PBEsol by 0.29 eV), and by 1.1 at most, and had the right sign in 14 of the 14 of 0.2 eV or more. It missed 4 distances between lines of unlike elements by 0.34 eV on average, or 0.16% (HSE06 by 0.26 eV and PBEsol by 0.53 eV), and by 0.5 at most. That met our own marks. It had no case like this one, with such a species on this sort of substrate, so these values' errors may be larger. The scale of Zn, Ga and In is set in a metallic crystal, and carries over to other materials less well. On such scales r²SCAN's binding energies of gases were off from measurements by -0.1 to +0.1 eV for Sn, -1.2 to -0.3 eV for Ti, -1.1 to -0.3 eV for Cr, +0.3 to +0.4 eV for Fe and +0.2 to +0.9 eV for Co (at most 0.3%), and no other element was tested. A distance between such a line and another element's has that error too, and shifts between like compounds should be surer. On the molecules by which we chose the PAW files, r²SCAN's shifts differed on average from those of all-electron PySCF, whose whole core relaxes, by 0.03 eV for F (3%; 8 molecules; 0.01 eV in the final-state part alone), 0.14 eV for Zn (6%; 3 molecules; 0.29 eV in the final-state part alone), 0.03 eV for O (2%; 8 molecules; 0.05 eV in the final-state part alone), 0.04 eV for Ga (2%; 4 molecules; 0.29 eV in the final-state part alone) and 0.04 eV for In (2%; 3 molecules; 0.08 eV in the final-state part alone). In tests on a few insulators and semiconductors, a line moved by 0.03 eV on average and 0.16 at most with the holes twice as far apart, at the same coverage (21 holes, in PBEsol); by 0.03 eV on average and 0.10 at most with a thicker slab (9 holes, in PBEsol); by 0.01 eV on average and 0.08 at most with a finer k-mesh (15 holes, in PBEsol); by 0.03 eV on average and 0.13 at most with a cutoff of 600 eV and exact projectors (9 holes, in r²SCAN). Between our thin slabs of one compound, the distance of the substrate's own lines from each other varies by up to about 0.4 eV (0.7 in SrTiO₃). No shift of a surface species from a free molecule was checked against measurements, and such a one also has the error of the face's vacuum level. The lines are for this coverage, and include the field of the species in the other cells. In three PBEsol tests outside metals, a quarter of the coverage moved a line by 0.14 to 0.37 eV, or 14 to 27% of the species' change to the vacuum level. A line also depends on its structure: bonds 0.02 Å shorter moved one molecule's Hf 4f by 0.22 eV.", "substrate": {"about": "Its own lines are of a hole on one atom near the clean slab's middle, which is only 5 Å under its outermost atoms, moved by their initial-state shifts to the mean of that element's atoms there.", "binding_energy_eV": {"In 3d5/2": {"r²SCAN": 448.97, "HSE06": 449.05, "PBEsol": 448.82}, "Ga 2p3/2": {"r²SCAN": 1121.72, "HSE06": 1121.84, "PBEsol": 1121.49}, "Zn 2p3/2": {"r²SCAN": 1025.85, "HSE06": 1025.97, "PBEsol": 1025.75}, "O 1s": {"r²SCAN": 534.55, "HSE06": 534.54, "PBEsol": 534.64}}, "standard_deviation_of_those_atoms'_levels_in_r²SCAN_eV": {"In": 0.35, "Ga": 0.36, "Zn": 0.21, "O": 0.43}, "electronic_permittivity_in_the_slab's_middle_in_r²SCAN": 4.0, "change_of_the_vacuum_level_from_the_clean_face's_in_r²SCAN_eV": 0.62}, "lines": [{"line": "F 1s", "atom": "F1", "which_is": "F in HF (which has no bond to the surface), bonded to H", "atoms_like_it_with_itself": 1, "bond_lengths_ang": {"H": [1.07]}, "hydrogen_bonds": ["accepted from O, 1.79 Å from the H", "accepted from O, 2.04 Å from the H", "donated to O, 1.30 Å from the H"], "height_over_the_clean_face's_outermost_heavy_atom_ang": 0.0, "binding_energy_eV": {"r²SCAN": 689.45, "HSE06": 689.39, "PBEsol": 689.43}, "shifts": [{"from": "free HF's F bonded to H", "eV": {"r²SCAN": -4.86, "HSE06": -4.92, "PBEsol": -4.88}, "initial-state_part_in_r²SCAN_eV": -2.01, "final-state_part_in_r²SCAN_eV": -2.85}], "in_r²SCAN": {"bader_charge_without_and_with_the_hole_e": [-0.82, 0.0], "species'_gain_of_bader_electrons_with_the_hole": 0.19, "correction_for_the_hole's_images_already_included_eV": 2.83}}, {"line": "Zn 2p3/2", "atom": "Zn2", "which_is": "surface Zn bonded to 4 O", "atoms_like_it_with_itself": 1, "bond_lengths_ang": {"O": [1.89, 1.95, 1.99, 2.02]}, "height_over_the_clean_face's_outermost_heavy_atom_ang": -2.6, "binding_energy_eV": {"r²SCAN": 1026.03, "HSE06": 1026.16, "PBEsol": 1025.94}, "shifts": [{"from": "the substrate's own line", "eV": {"r²SCAN": 0.18, "HSE06": 0.18, "PBEsol": 0.19}, "initial-state_part_in_r²SCAN_eV": 0.0, "final-state_part_in_r²SCAN_eV": 0.18}], "in_r²SCAN": {"bader_charge_without_and_with_the_hole_e": [1.3, 1.9], "correction_for_the_hole's_images_already_included_eV": 2.49}}, {"line": "O 1s", "atom": "O3", "which_is": "surface O bonded to H and In", "atoms_like_it_with_itself": 1, "bond_lengths_ang": {"H": [0.97], "In": [2.09]}, "hydrogen_bonds": ["accepted from F, 1.30 Å from the H"], "height_over_the_clean_face's_outermost_heavy_atom_ang": 0.2, "binding_energy_eV": {"r²SCAN": 536.41, "HSE06": 536.42, "PBEsol": 536.39}, "shifts": [{"from": "the substrate's own line", "eV": {"r²SCAN": 1.87, "HSE06": 1.88, "PBEsol": 1.75}, "initial-state_part_in_r²SCAN_eV": 0.35, "final-state_part_in_r²SCAN_eV": 1.52}], "in_r²SCAN": {"bader_charge_without_and_with_the_hole_e": [-1.3, -0.79], "correction_for_the_hole's_images_already_included_eV": 2.8}}], "agreement_of_the_functionals": {"shifts_whose_sign_they_agree_on": 3, "shifts_whose_sign_they_disagree_on": 0, "their_mean_span": "0.07 eV, or 3% of the shifts' mean size"}, "clean_face's_top_atoms'_binding_energies_in_r²SCAN_eV": ["O bonded to H, Ga and In, 2.7 Å deep: 535.99", "O bonded to H, Ga and In, 0.3 Å deep: 537.20", "Zn bonded to 4 O, 1.8 Å deep: 1026.25", "O bonded to H and Ga, 0.0 Å deep: 536.09", "O bonded to H and Ga, 0.4 Å deep: 536.46", "O bonded to H and 2 Zn, 1.8 Å deep: 536.45", "O bonded to H, In and Zn, 0.5 Å deep: 535.83"], "structure": {"about": "In Å, with z along the outward normal. The atoms with lines are numbered, and the rest of the species and the slab's nearest atoms follow.", "cell_ang": [[10.829, 0.0, 0.0], [0.318, 10.751, 0.0], [0.0, 0.0, 23.0]], "atoms": ["F1 0.00 0.00 0.00", "Zn2 -1.84 -0.29 -2.61", "O3 -1.80 1.54 0.18", "H -0.81 0.69 0.12", "H -2.63 1.05 0.25", "H -0.46 -1.42 -0.99", "O -1.79 1.59 -2.86", "O -0.85 -1.77 -1.81", "O -3.75 -0.84 -2.71", "O -0.63 -0.31 -4.22", "H 1.86 -0.83 -0.09", "In -1.75 2.97 -1.35", "Zn 0.41 -1.88 -3.32", "H -1.87 -3.17 -2.23", "O 2.55 -1.47 -0.32", "Ga -0.44 1.52 -4.66", "Ga -4.27 -1.11 -4.46", "Zn -1.25 -1.48 -5.54", "O 0.34 3.56 -1.22", "Zn -4.27 -2.02 -1.28", "O -2.38 4.71 -0.33", "O -4.46 -0.37 -0.19", "Zn -5.01 0.62 -1.77", "H -2.79 4.78 0.53", "In -3.43 2.48 -3.98", "O -4.20 0.65 -4.98", "O -2.42 -3.83 -2.72"]}, "run_times": ["the ground state of a slab in VASP, in PBEsol and then r²SCAN and then HSE06, with its answer to a field (107 atoms): 1,256 s on 16 vCPUs (Intel Xeon).", "a core hole of a slab in VASP, in PBEsol and then r²SCAN and then HSE06, 3 runs (107 atoms): 726 to 1,550 s each on 16 vCPUs (AMD EPYC, Intel Xeon)."]}